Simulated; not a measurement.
{"formula": "CaIn", "space_group": "Pm-3m", "property": "orbital make-up of the electronic states", "method": {"name": "r²SCAN, with Löwdin's projections of the states", "program": "our DFT code", "known_error": "In our tests on 61 crystals, our DFT code and VASP agreed within 0.05 eV on a centre and 1 point on a share nine times in ten, but another choice of orbitals often changes a share by 10 to 60% of itself, and typically moves a centre by 0.1 eV, or by 0.3 for an early metal's d and 0.7 for a metal's p."}, "notes": ["Our DFT code projects the states on free atoms' orbitals, made orthogonal by Löwdin's method, and our own script averages over energy, so counts and shares are approximate.", "A shell's centre is the mean energy of the middle 80% of its filled states, over all its element's atoms, and its marks are the means around their 10% and 90% points. Its count includes its share of the bonds, so a formally empty shell has one too.", "Energies are from the Fermi level, and states are counted down to −17 eV. A shell may have gaps between its marks, so its centre is a mean and needn't be a level. Weight in a distant band can pull a mark far out, and the centre too.", "Densities of states are of both spins, and are converged to about 5%, except beside narrow peaks and in dips. Those at the Fermi level are averaged over about 0.1 eV, so beside a steep edge they take in its tail.", "The rest of the states lies in shells that aren't named, such as most elements' outer s, or in no orbital, as between the atoms. Most metals' empty p shells aren't projected on, so their neighbours' counts and shares take in part of that weight.", "The empty d shell of Ca is projected on for the shares, and not for the counts.", "The d shell of Ca is wide enough to take in part of the neighbours' states, so its weight at the Fermi level can be too high.", "These states are calculated without spin–orbit coupling, which would split In 5p.", "The remaining notes are on the crystal's structure and ground state.", "A real form can lie above another if it is made at high pressure or temperature. DFT can also misrank two forms, as r²SCAN puts rutile above anatase, and hcp Co above bcc."], "caution": "The crystal's structure or ground state is in some doubt; see the notes after the results.", "structure": {"cell": {"a": 3.839}, "sites": [["Ca", "1a", 0, 0, 0], ["In", "1b", 0.5, 0.5, 0.5]], "relaxed_in": "r²SCAN", "starting_structure": "a calculated one from the Materials Project"}, "values": {"filled_shells": {"In 5s": {"electrons_per_atom": 1.6, "centre_eV": -5.3, "lower_mark_eV": -6.7, "upper_mark_eV": -2.5}, "In 5p": {"electrons_per_atom": 2.7, "centre_eV": -1.57, "lower_mark_eV": -4.4, "upper_mark_eV": -0.4}}, "states_at_the_fermi_level_per_eV_per_atom": 0.43, "mean_states_per_eV_per_atom_in_ranges_from_the_fermi_level": {"−1.5 to 0 eV": 0.59, "−0.3 to 0 eV": 0.45, "0 to 0.3 eV": 0.41, "0 to 1.5 eV": 0.47}, "shares_at_the_fermi_level_percent": {"In 5p": 55, "Ca 3d": 36, "In 5s": 5, "the rest": 4}, "states_at_the_fermi_level_per_eV_per_atom_of_its_element": {"Ca 3d": 0.31, "In 5s": 0.044, "In 5p": 0.47}}, "ground_state": {"method": "r²SCAN", "program": "our DFT code", "energy_above_hull_meV_per_atom": 7, "magnetic_order": "none"}, "notes_on_the_results": {"notes": ["Within 1.5 eV of the Fermi level the density of states, per eV and atom and averaged over about 0.1 eV, is highest (0.97) at the lower end of that range. Within 1.5 eV of the Fermi level it is lowest (0.40) at +0.50 eV.", "The remaining notes are on the crystal's structure and ground state.", "The crystal lies 7 meV per atom above another structure of this formula, one from the Materials Project in space group I4/mmm."]}, "run_times": {"this_property": ["Our DFT code, r²SCAN single point with density of states, 2 runs (2 atoms, 9×9×9 k-mesh, 17×17×17 k-mesh for the density of states): 5 s each on 4 vCPUs (AMD EPYC).", "Of these, the runs added for the analysis of the shells (methods run: r²SCAN) used 20 vCPU-seconds.", "Of these, the runs added for the analysis of the Fermi level (methods run: r²SCAN) used 20 vCPU-seconds.", "A calculation may also rest on runs that weren't added for it."]}}